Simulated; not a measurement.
{"formula": "CrMnFeGe", "space_group": "I-4m2", "property": "Bader charges", "method": {"name": "r²SCAN, with Bader's analysis of the density", "program": "our DFT code", "known_error": "In our tests on over 100 crystals, our DFT code's and VASP's mean charges of an element differed by 0.01 e in the median, and by about 0.3 e at most, in perchlorates, where our DFT code's match a calculation with all the electrons."}, "notes": ["A Bader charge is not an oxidation state: in a salt it's usually smaller, and in an alloy it also counts how the atoms share the space.", "Our own script averages the atoms' charges, and gives any maximum of the density on a bond between two like atoms of a non-metal or metalloid to those atoms.", "Electrons between the atoms, as in an electride, count as an atom's unless the density has a maximum there.", "The remaining notes are on the crystal's structure and ground state.", "r²SCAN puts the magnetic metals Cr, Fe and Co too low in energy beside many of their compounds, so one that has been made can seem unstable, most of all where that element is among its competing phases.", "r²SCAN can give a metal moments that are too large, or that the real one lacks, and can choose the wrong order."], "values": {"mean_charges_e": {"Cr": 0.52, "Mn": 0.34, "Fe": 0.0, "Ge": -0.86}, "mean_basin_volumes_Å3": {"Cr": 11.7, "Mn": 12.1, "Fe": 12.8, "Ge": 17.4}}, "structure": {"cell": {"a": 3.781, "c": 7.541}, "sites": [["Cr", "2a", 0, 0, 0], ["Mn", "2c", 0, 0.5, 0.25], ["Fe", "2d", 0, 0.5, 0.75], ["Ge", "2b", 0, 0, 0.5]], "relaxed_in": "r²SCAN", "starting_structure": "a calculated one from the Open Quantum Materials Database"}, "ground_state": {"method": "r²SCAN", "program": "our DFT code", "energy_above_hull_meV_per_atom": 84, "magnetic_order": "ferrimagnetic"}, "notes_on_the_results": {"notes": ["The remaining notes are on the crystal's structure and ground state.", "The crystal's relaxation began in space group F-43m with 4 atoms in the primitive cell, and didn't keep that symmetry."]}, "run_times": {"this_property": ["Our DFT code, r²SCAN single point with Bader charges (8 atoms, 810 k-points, spin-polarised): 3.3 min on 4 vCPUs (Intel Xeon)."]}}